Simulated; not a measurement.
{"formula": "CaPtO3", "space_group": "Cmcm", "property": "the elastic constants, and the bulk, shear and Young's moduli", "method": {"name": "small strains, starting from the crystal as relaxed in r²SCAN+D3", "program": "our DFT code", "run_in": "r²SCAN+D3", "as_run": ["Our DFT code strained the relaxed crystal, in r²SCAN+D3."], "in_general": "The cell is strained slightly along each independent direction, its atoms are relaxed, and the elastic constants are read from the stresses, in the ground state's own method and magnetic order. The moduli are Hill's means for a dense polycrystal at 0 K. They say how a perfect crystal gives at first, and nothing of when it yields or breaks. Our DFT code, VASP or ABINIT gives the forces and stresses, and our own scripts fit the constants to them. Outside our DFT code they also relax the atoms, and they correct VASP's stress for its cutoff."}, "notes": ["Our DFT code strained the relaxed crystal, in r²SCAN+D3."], "values": {"bulk_modulus_in_GPa": 175, "shear_modulus_in_GPa": 83, "Young's_modulus_in_GPa": 215}, "structure": {"cell": {"a": 3.132, "b": 9.842, "c": 7.327}, "sites": [["Ca", "4c", 0, 0.249, 0.25], ["Pt", "4a", 0, 0, 0], ["O", "4c", 0, 0.9166, 0.25], ["O", "8f", 0, 0.3715, 0.5475]], "relaxed_in": "r²SCAN+D3", "starting_structure": "a measured one from the Crystallography Open Database"}, "notes_on_the_results": {"notes": ["Elastic constants in GPa (atoms relaxed under strains of about 1%, x along a and y in the plane of a and b): C₁₁ = 382, C₁₂ = 107, C₁₃ = 73.6, C₂₂ = 235, C₂₃ = 135, C₃₃ = 344, C₄₄ = 75.0, C₅₅ = 52.3, C₆₆ = 98.8.", "A polycrystal, by Hill's mean: bulk modulus 175 GPa, shear modulus 82.9 GPa, Young's modulus 215 GPa, Poisson's ratio 0.30."]}, "run_times": {"this_calculation": ["Our DFT code, r²SCAN+D3 relaxation in a fixed cell for the elastic constants, 6 runs (10 atoms, 162 k-points): from 4 s (3 steps) to 17 s (4 steps) on 16 vCPUs, summing to 52 s.", "Our DFT code, r²SCAN+D3 relaxation in a fixed cell for the elastic constants (10 atoms, 162 k-points, 1 step): 7 s on 4 vCPUs (AMD EPYC).", "Together these used 14 vCPU-minutes."]}}